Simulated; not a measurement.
{"reaction": "WCp2H2 + NH3 → WCpH2(NH2) + CpH", "what": "Exchange of Cp in bis(cyclopentadienyl)dihydridotungsten with NH3, in the gas", "ligands": {"Cp": "cyclopentadienyl", "NH2": "amido"}, "about": "Each species is calculated as one uncharged molecule in vacuum, in its lowest form found, whatever its form in a real solid, liquid or vapour. Molecules are chosen to fill series, and some have never been made.", "series": ["Exchange of Cp in WCp2H2 with a co-reactant, in the gas"], "method": {"program": "Our DFT code, in Gaussian basis sets, with all electrons and scalar relativity (X2C).", "structures": "Shapes, conformers and spins were searched with the learned potential OrbMol-v2. The lowest few of each spin were then relaxed in PBE0-D3(BJ), which also gave the harmonic vibrations. That used x2c-TZVPPall on C and H, and the energies' basis on other atoms.", "energies": "Single points on those structures, each with a search for lower electronic states, in x2c-TZVPPall (quadruple zeta from K on) with added diffuse functions, and with no counterpoise correction. Open shells are unrestricted, and so is a singlet where that lowers it. Each species has the spin that is lowest in ωB97M-V, which is the main method. ωB97M(2) is a double hybrid. Its second-order term can fail badly for a partly filled d shell, above all in the first row.", "CCSD(T)": "On restricted Hartree–Fock orbitals, in x2c-TZVPPall, plus MP2's change on going to x2c-QZVPPall with added diffuse functions. Hf to Hg instead have cc-pwCVTZ-PP and cc-pwCVQZ-PP, with core potentials. The valence is correlated, with any shells just under it, and the rest is frozen. It isn't extrapolated to a complete basis.", "ωB97M-V in PySCF": "A repeat in a second code, PySCF, on the same structures, in def2-TZVPPD, which has core potentials beyond Kr and otherwise no relativity.", "thermal_terms": "An ideal gas at 1 bar, of rigid rotors with PBE0-D3(BJ)'s unscaled harmonic vibrations. The entropy of modes under about 100 cm⁻¹ is damped by Grimme's formula. Only one conformer counts, so entropies and free energies of floppy molecules are rough. All the methods share these terms, and the spin–orbit shift.", "charges_and_bond_orders": "Intrinsic charges and spin populations come from our DFT code's own form of intrinsic atomic orbitals, and bond orders are Wiberg–Mayer indices in similar orbitals.", "spin_orbit_coupling": "Its shift is that of self-consistent two-component PBE0, in a triple-zeta basis with spin–orbit core potentials on heavy atoms. A light degenerate radical has its first-order lowering instead, and a free F, Cl or Br atom has its hydride's shift plus that lowering (an atom's from our DFT code's built-in PBE atom)."}, "check_against_measurements": "This reaction counts as unchecked, as the check had too few cases like it. On 30 measured exchange enthalpies (nearly all the mean, per ligand, of replacing all of a centre's halides, methyls or hydrides with HF or water), ωB97M-V is off by a mean of 5 kJ/mol (11%), and passes the marks that were set beforehand.", "check_of_the_search": "Of 139 random reactions that were searched again, with 2.5 times the effort and other random starts, 0 of 263 species and 2 of 32 saddles came out over 4 kJ/mol lower. The largest fall in a barrier was 41 kJ/mol (13%). The reaction enthalpies moved by a mean of 0.1 kJ/mol (0.04%). That leaves out 1 whose repeat hadn't ended.", "products_less_reactants": {"enthalpy_at_298_K_kJ_per_mol": {"ωB97M-V": 200.4, "PBE0-D3(BJ)": 202.8, "r²SCAN-D4": 187.8, "ωB97M(2)": 225.8, "CCSD(T)": 205.0, "ωB97M-V in PySCF": 194.5}, "agreement": "The 6 values agree on its sign. They span 38 kJ/mol, or 19% of ωB97M-V's.", "its_parts_kJ_per_mol": {"ωB97M-V electronic energy": 210.5, "spin–orbit shift": -1.6, "PBE0-D3(BJ) zero-point energy": -8.2, "heating to 298 K": -0.3}, "PBE0-D3(BJ)_entropy_at_298_K_J_per_mol_K": 58, "ωB97M-V_Gibbs_energy_at_1_bar_kJ_per_mol": {"298 K": 183, "500 K": 171, "700 K": 159}, "D3(BJ)_dispersion's_part_of_PBE0's_value_kJ_per_mol": 13.7}, "barrier": {"path": "One step, in the reactant's spin, in which one molecule of the co-reactant binds to the centre, and passes a hydrogen to the leaving ligand's donor atom. No other mechanism was searched, and one may be faster. Any complex of the two reactants isn't calculated here. Where a Lewis acid meets a base such as NH3 or H2O, the barrier from their complex can be higher by 100 kJ/mol or more.", "search": "It's the lowest found in 24 tries with the learned potential OrbMol-v2, refined in PBE0-D3(BJ). It was followed downhill to both sides in PBE0-D3(BJ) too.", "check_against_measurements": "This kind of step is unchecked, as the check had no such case. A check on 9 measured activation energies (of β-hydride elimination from alkyls of B, Al and Ga, and of the decay of SiH4, Si2H6 and GeH4) missed its marks, as only 5 gave a saddle in PBE0. With ωB97M-V added for such saddles, 9 of the same cases give one, and ωB97M-V is off by a mean of 10 kJ/mol (6.3%), and most on Si2H6, whose saddle lies under its products. Its changes between like molecules are 83% off, and too few are clear for a verdict.", "notes": ["In enthalpy the saddle lies below the separate products, so parting those takes more than this barrier."], "from_the_separate_reactants_to_the_saddle_without_tunnelling": {"enthalpy_at_298_K_kJ_per_mol": {"ωB97M-V": 200.3, "PBE0-D3(BJ)": 172.9, "r²SCAN-D4": 155.0, "ωB97M(2)": 197.7, "CCSD(T)": 191.3, "ωB97M-V in PySCF": 197.2}, "agreement": "The 6 values agree on its sign. They span 45 kJ/mol, or 23% of ωB97M-V's.", "its_parts_kJ_per_mol": {"ωB97M-V electronic energy": 210.1, "spin–orbit shift": -0.5, "PBE0-D3(BJ) zero-point energy": -3.6, "heating to 298 K": -5.7}, "PBE0-D3(BJ)_entropy_at_298_K_J_per_mol_K": -152, "ωB97M-V_Gibbs_energy_at_1_bar_kJ_per_mol": {"298 K": 246, "500 K": 277, "700 K": 307}, "D3(BJ)_dispersion's_part_of_PBE0's_value_kJ_per_mol": -14.4}, "saddle_in_PBE0-D3(BJ)": {"imaginary_wavenumber_cm⁻¹": 1263, "breaking": [{"bond": "N–H", "length_Å": 1.379, "order": 0.38}, {"bond": "W–C", "length_Å": 3.056, "order": 0.07}], "forming": [{"bond": "C–H", "length_Å": 1.317, "order": 0.48}, {"bond": "W–N", "length_Å": 2.111, "order": 0.65}], "moving_hydrogen's_intrinsic_charge_e": 0.23, "centre's_intrinsic_charge_e": 0.9, "atoms_Å": "W 0.000 0.000 0.000; C -1.395 2.697 0.343; C -2.271 1.951 1.171; C -1.579 0.983 1.880; C -0.150 1.196 1.773; C -0.029 2.135 0.659; H -1.571 3.749 0.132; H -3.350 2.056 1.176; H -2.045 0.269 2.549; H 0.539 1.056 2.595; H 0.865 2.725 0.508; C 0.807 -2.065 -0.743; C -0.601 -2.086 -0.850; C -1.131 -1.923 0.454; C -0.046 -1.839 1.379; C 1.149 -1.928 0.632; H 1.505 -2.155 -1.559; H -1.166 -2.187 -1.762; H -2.179 -1.879 0.708; H -0.124 -1.744 2.449; H 2.148 -1.916 1.032; H 1.130 0.229 -1.246; H 1.572 0.256 0.522; N -1.190 0.923 -1.479; H -1.623 2.021 -0.765; H -0.634 1.380 -2.190; H -1.887 0.363 -1.958"}}, "rates": {"method": "Transition-state theory for this one path, with no tunnelling or recrossing, for a free precursor molecule in 100 Pa of the co-reactant. It's capped where the step or its reverse would outrun the collisions of hard spheres 5 Å across. Where the two bind by over about 90 kJ/mol, most of the precursor can be held as their complex, and reacts more slowly than this. It's the forward rate alone, in the high-pressure limit, so a small molecule at a reactor's pressure can be far slower, and a surface far faster. The rates aren't checked against measurements, and an error of 10 kJ/mol changes one 8-fold at 300 °C. The methods share their entropies, whose error can be tenfold too, and isn't in the spread.", "200 °C": {"log10_of_the_rate_per_s": {"ωB97M-V": -20.1, "PBE0-D3(BJ)": -17.1, "r²SCAN-D4": -15.1, "ωB97M(2)": -19.8, "CCSD(T)": -19.1}, "spread_across_methods_in_powers_of_ten": 5.0, "in_ωB97M-V": {"set_by": "the saddle", "ΔH_kJ_per_mol": 200, "log10_of_the_prefactor_of_exp(−ΔH/RT)_per_s": 2.0}}, "300 °C": {"log10_of_the_rate_per_s": {"ωB97M-V": -16.2, "PBE0-D3(BJ)": -13.7, "r²SCAN-D4": -12.0, "ωB97M(2)": -15.9, "CCSD(T)": -15.3}, "spread_across_methods_in_powers_of_ten": 4.1, "in_ωB97M-V": {"set_by": "the saddle", "ΔH_kJ_per_mol": 201, "log10_of_the_prefactor_of_exp(−ΔH/RT)_per_s": 2.1}}, "400 °C": {"log10_of_the_rate_per_s": {"ωB97M-V": -13.4, "PBE0-D3(BJ)": -11.2, "r²SCAN-D4": -9.9, "ωB97M(2)": -13.2, "CCSD(T)": -12.7}, "spread_across_methods_in_powers_of_ten": 3.5, "in_ωB97M-V": {"set_by": "the saddle", "ΔH_kJ_per_mol": 202, "log10_of_the_prefactor_of_exp(−ΔH/RT)_per_s": 2.3}}}, "species": [{"species": "WCp2H2", "name": "bis(cyclopentadienyl)dihydridotungsten", "formula": "C10H12W", "spin": "singlet", "spins_tried": ["singlet", "triplet"], "starts_relaxed": {"by the learned potential": 38, "by DFT, until clearly higher": 2}, "in_PBE0-D3(BJ)": {"bonds_to_the_centre": [{"ligand": "Cp", "count": 2, "binds": "by 5 of its 5 possible donor atoms", "distances_Å": {"W–C": [2.216, 2.259, 2.26, 2.33, 2.33]}, "sum_of_those_bonds'_orders": 1.82, "ligand's_intrinsic_charge_e": -0.22}, {"ligand": "H", "count": 2, "distances_Å": {"W–H": 1.693}, "bond_order": 0.76, "relaxed_force_constant_N_per_m": 229, "ligand's_intrinsic_charge_e": -0.13}], "angles_degrees": {"Cp–W–Cp": [152], "Cp–W–H": [101], "H–W–H": [78]}, "centre's_charge_e": {"intrinsic": 0.7, "Bader": 1.53}, "dipole_moment_D": 1.36, "highest_filled_level_eV": -4.78, "orbital_gap_eV": 4.49, "zero_point_energy_kJ_per_mol": 487.9, "entropy_at_298_K_J_per_mol_K": 390, "strongest_harmonic_infrared_bands_[cm⁻¹,km/mol]": [[779, 34], [828, 71], [1015, 25], [1989, 41], [2004, 69]], "atoms_Å": "W 0.000 0.000 0.000; C -0.547 2.259 -0.166; C -1.721 1.460 -0.118; C -1.719 0.795 1.151; C -0.530 1.168 1.860; C 0.173 2.083 1.030; H -0.239 2.870 -0.998; H -2.497 1.430 -0.864; H -2.502 0.159 1.529; H -0.255 0.880 2.860; H 1.122 2.536 1.263; C 0.582 -1.743 -1.433; C -0.809 -1.774 -1.143; C -0.933 -1.992 0.268; C 0.380 -2.064 0.837; C 1.301 -1.918 -0.235; H 1.015 -1.574 -2.404; H -1.607 -1.724 -1.863; H -1.858 -2.127 0.804; H 0.632 -2.269 1.864; H 2.374 -1.905 -0.142; H 0.541 0.621 -1.479; H 1.623 0.355 0.325"}}, {"species": "NH3", "name": "ammonia", "formula": "H3N", "smiles": "N", "spin": "singlet"}, {"species": "WCpH2(NH2)", "name": "amido(cyclopentadienyl)dihydridotungsten", "formula": "C5H9NW", "spin": "singlet", "spins_tried": ["singlet", "triplet"], "electronic_energies_of_other_low_spins_over_this_one_kJ_per_mol": {"triplet": {"ωB97M-V": 28.8, "PBE0-D3(BJ)": 38.0, "r²SCAN-D4": 38.2, "ωB97M(2)": 51.5}}, "starts_relaxed": {"by the learned potential": 66, "by DFT, until clearly higher": 2}, "in_PBE0-D3(BJ)": {"bonds_to_the_centre": [{"ligand": "Cp", "count": 1, "binds": "by 5 of its 5 possible donor atoms", "distances_Å": {"W–C": [2.147, 2.211, 2.212, 2.382, 2.382]}, "sum_of_those_bonds'_orders": 2.17, "ligand's_intrinsic_charge_e": -0.27}, {"ligand": "H", "count": 2, "distances_Å": {"W–H": 1.683}, "bond_order": 0.85, "relaxed_force_constant_N_per_m": 229, "ligand's_intrinsic_charge_e": -0.15}, {"ligand": "NH2", "count": 1, "distances_Å": {"W–N": 1.928}, "bond_order": 1.07, "relaxed_force_constant_N_per_m": 410, "ligand's_intrinsic_charge_e": -0.25}], "angles_degrees": {"Cp–W–H": [97], "Cp–W–N": [157], "H–W–H": [81], "H–W–N": [100]}, "centre's_charge_e": {"intrinsic": 0.81, "Bader": 1.65}, "dipole_moment_D": 1.95, "highest_filled_level_eV": -4.9, "orbital_gap_eV": 3.77, "zero_point_energy_kJ_per_mol": 326.5, "entropy_at_298_K_J_per_mol_K": 368, "strongest_harmonic_infrared_bands_[cm⁻¹,km/mol]": [[490, 104], [677, 101], [1505, 74], [2036, 97], [3566, 80]], "atoms_Å": "W 0.000 0.000 0.000; C -0.186 0.187 -2.196; C -1.519 -0.162 -1.828; C -1.507 -1.404 -1.197; C -0.166 -1.886 -1.143; C 0.664 -0.919 -1.823; H 0.100 1.061 -2.757; H -2.383 0.472 -1.947; H -2.359 -1.887 -0.748; H 0.139 -2.849 -0.769; H 1.711 -1.028 -2.057; H -1.145 -0.727 0.997; H -1.164 1.215 0.010; N 1.215 0.686 1.331; H 1.498 1.654 1.404; H 1.520 0.170 2.145"}}, {"species": "CpH", "name": "cyclopentadiene", "formula": "C5H6", "smiles": "C1=CCC=C1", "spin": "singlet"}], "run_times": ["search over shapes, conformers and spins, with the learned potential OrbMol-v2, 4 runs (4 to 23 atoms): 11 to 224 s each on 4 vCPUs (AMD EPYC, Intel Xeon).", "PBE0-D3(BJ) relaxations and vibrations, in our DFT code (23 atoms): 264 s on 16 vCPUs (AMD EPYC).", "single points in four functionals, with PBE0's charges and bond orders, in our DFT code, 2 runs (23 to 27 atoms): 144 to 682 s each on 16 vCPUs (AMD EPYC, Intel Xeon).", "PBE0-D3(BJ) relaxations and vibrations, in our DFT code, 2 runs (4 to 11 atoms): 7 to 23 s each on 4 vCPUs (AMD EPYC).", "single points in four functionals, with PBE0's charges and bond orders, in our DFT code, 2 runs (4 to 11 atoms): 15 to 40 s each on 4 vCPUs (AMD EPYC).", "PBE0-D3(BJ) relaxations and vibrations, in our DFT code (16 atoms): 735 s on 8 vCPUs (AMD EPYC).", "single points in four functionals, with PBE0's charges and bond orders, in our DFT code, 2 runs (16 atoms): 218 to 626 s each on 8 vCPUs (AMD EPYC).", "PBE0 single points without and with spin–orbit coupling, in our DFT code, 3 runs (16 to 27 atoms): 25 to 44 s each on 8 vCPUs (AMD EPYC).", "CCSD(T) in a triple-zeta basis, and MP2 in a quadruple-zeta one, in our DFT code, 2 runs (23 to 27 atoms): 39 to 59 s each on one H200.", "PBE0 single points without and with spin–orbit coupling, in our DFT code, 2 runs (4 to 11 atoms): 3 to 6 s each on 4 vCPUs (AMD EPYC).", "CCSD(T) in a triple-zeta basis, and MP2 in a quadruple-zeta one, in our DFT code (4 atoms): 3 s on 4 vCPUs (AMD EPYC).", "CCSD(T) in a triple-zeta basis, and MP2 in a quadruple-zeta one, in our DFT code (16 atoms): 419 s on 16 vCPUs (AMD EPYC).", "CCSD(T) in a triple-zeta basis, and MP2 in a quadruple-zeta one, in our DFT code (11 atoms): 24 s on 8 vCPUs (AMD EPYC).", "search for the saddle point, with the learned potential OrbMol-v2 (27 atoms): 416 s on 4 vCPUs (Intel Xeon).", "PBE0-D3(BJ) saddle search and vibrations, in our DFT code (27 atoms): 884 s on 16 vCPUs (Intel Xeon)."]}